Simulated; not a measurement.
{"formula": "AuScSnSe3", "space_group": "Pnma", "property": "Mössbauer parameters", "of": {"nucleus": "119Sn"}, "method": {"name": "r²SCAN+rVV10", "program": "dft", "known_error": "In our tests its isomer shifts missed 27 measured ones by 0.12 mm/s on average, and its splittings were typically a quarter off, and too large for tin(II)."}, "notes": ["The parameters are for atoms at rest. Velocities are for the γ ray of 23.87 keV. The splitting has the sign of eQVzz, for the excited level's tabulated quadrupole moment Q of −132 mb (Stone, IAEA, INDC(NDS)-0833, 2021).", "The isomer shift is against CaSnO₃ or SnO₂, from the density at the nucleus by a straight line that is fitted to the measured shifts of 27 sites. How well it ranks similar crystals hasn't been tested.", "Spin–orbit coupling is left out, which can move the gradients at and beside Au and Sn. In our tests it moved some heavy elements' by next to nothing, and Bi's in Bi₂Se₃ by over half."], "caution": "The crystal's structure or ground state is in some doubt; see the notes after the results.", "values": {"sites": {"Sn": {"isomer_shift_mm_per_s": 3.21, "quadrupole_splitting_mm_per_s": -1.12, "Vzz_1e21_V_per_m2": 12.8, "asymmetry": 0.6, "Vzz_axis": "at 78° to its shortest bond (to Se)"}}}, "structure": {"cell": {"a": 9.933, "b": 3.944, "c": 14.988}, "sites": [["Au", "4c", 0.1865, 0.25, 0.1498], ["Sc", "4c", 0.161, 0.25, 0.4618], ["Sn", "4c", 0.0136, 0.25, 0.7978], ["Se", "4c", 0.1595, 0.25, 0.9893], ["Se", "4c", 0.2894, 0.25, 0.2972], ["Se", "4c", 0.5028, 0.25, 0.8924]], "relaxed_in": "r²SCAN+rVV10", "starting_structure": "a calculated one from the Open Quantum Materials Database"}, "ground_state": {"method": "r²SCAN+rVV10", "program": "dft", "energy_above_hull_meV_per_atom": 46, "magnetic_order": "none"}, "notes_on_the_results": {"notes": ["By Löwdin's projections, Sn's valence shell holds 1.81 s and 1.89 p electrons, of which the p orbital along the axis of Vzz holds 0.53 electrons, and the two across it 0.68 each on average. These counts move charge from anions to cations, so they compare only between sites with like neighbours, and to about 0.03 electron. In our tests an imbalance of under 0.2 electron followed the gradient poorly. In a few test crystals an s electron was worth about +3.6 mm/s of shift, and a p electron −0.4.", "The remaining notes are on the crystal's structure and ground state.", "In r²SCAN+rVV10, a gap as narrow as this crystal's is often half the real one, or less."]}, "run_times": {"this_property": ["r²SCAN+rVV10 single point with electric field gradients (24 atoms, 72 k-points): 24 s on 16 vCPUs (AMD EPYC).", "r²SCAN+rVV10 single point (24 atoms, 72 k-points): 25 s on 16 vCPUs (AMD EPYC).", "Together these used 13 vCPU-minutes."]}}